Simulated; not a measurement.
{"property": "capture of carriers at a defect's level", "host": "β-Si₃N₄", "formula": "Si3N4", "space_group": "P6_3/m", "defect": "Hf on a site of Si next to Hf on a site of Si", "symbol": "Hf_Si–Hf_Si", "level": "(0/-1)", "series": ["Capture at the levels of Hf_Si–Hf_Si in β-Si₃N₄", "Capture at the (0/-1) level of Hf_Si in β-Si₃N₄, alone and with a neighbouring defect"], "method": "Every value is calculated by DFT, and not measured, in our plane-wave PAW DFT code. Each is under its method's name: the screened hybrid HSE06; DD-r²SCAN, which is r²SCAN with a share of 1/ε∞ = 0.248 of unscreened exact exchange; the middle-range hybrid HISS; or plain r²SCAN, whose gap is too narrow. The cell has 168 sites, on r²SCAN's lattice, with one mean-value k-point and smooth cutoffs centred on 480 eV (HSE06 and HISS) and 510 eV (DD-r²SCAN and r²SCAN). Each charge's start came from a search of many sites, shapes and spins in r²SCAN and HSE06, on an earlier build. HSE06 relaxed those starts. To find two states that a downhill path joins, one charge's structure is then given the other charge and relaxed. Each method relaxed both states at those spins, and followed each along the line through the minima, with closed shells kept unpolarised. Lower electronic states were searched for at both minima's structures, and not at the other points. The points take a looser SCF tolerance than the default, which moved a test's energy by under 0.2 meV. Where the carrier leaves its orbital on the defect, the difference of the two curves is extended as a straight line. Levels have Kumagai and Oba's correction (Phys. Rev. B 89, 195205), and count from that method's own band edges. The ions beyond the cell are added, as a second vibration that a point charge displaces, to the relaxation energies, Huang–Rhys factors, light, barriers and cross-sections. Cross-sections follow Alkauskas, Yan and Van de Walle (Phys. Rev. B 90, 075202), on each method's anharmonic curves. All take HSE06's electron–phonon coupling with the bands within 26 meV of the edge, uncorrected for the cell's charge, and a point charge's Sommerfeld factor at HSE06's harmonic mean mass. That analysis is by our own code. There is no spin–orbit coupling, dispersion term, vibrational entropy or narrowing of the gap by vibrations.", "lab_check": {"result": "This kind missed most of the marks that were set before it was compared with measurements. Only its levels passed. The figures are HSE06's, mostly for Si, Ge and GaN, and no gate oxide or silicon nitride was checked.", "levels": "Passed in HSE06 and DD-r²SCAN, and missed in the other two. 55 of 57 were found, and missed by 0.13 eV on average (10% of the gap), and by up to 0.67. DD-r²SCAN's missed by 0.13, HISS's by 0.18 and r²SCAN's by 0.28. Differences within a host missed by 0.14 eV, which is 90% of their mean size, though those over 0.2 eV had the right sign in 93% of pairs. The only three in oxides (Ga₂O₃ and ZnO) were all about 0.4 eV too shallow (34 to 71% of their depth). HSE06's gaps of GaN and AlN are 8% too narrow, and the other hybrids' 5 to 16% too wide. Oxides' gaps may be further off.", "relaxation_energies": "Missed. 20 were too large by 0.17 eV on average (53% of the measured mean), as an offset and not a factor, and the other hybrids' were larger still. In GaN about 0.07 eV of that comes from how the measured ones are defined. Changes within a host were good to 28%, and those over 0.1 eV had the right sign in 96% of pairs. Ten phonon energies were 37% too low, largely as they leave out the ions beyond the cell.", "light": "Missed. All 16 energies were too low, by 0.45 eV on average (17%; DD-r²SCAN's missed by 12% and HISS's by 11%) and by up to 1.3 in ZnO, though changes over 0.2 eV within a host all had the right sign. Ten widths in GaN were within 11% on average, but their order was unreliable.", "cross_sections": "Missed badly. 30 of 44 got a value. The 16 that release under three times their relaxation energy were off by a median factor of 10, and by up to 10⁵. The other 14 were off by a median factor of about 6,000, and by up to 10¹⁰ or more, nearly all too low, as were all 7 at attractive centres.", "barriers": "Missed. The cross-sections' own had a value for only 11, which missed by 0.02 eV on average, or as much as their size. Of the 16 classical barriers on the curves, 8 were under 0.1 eV, and the rest were 0.12 to 2.3 eV. So a high barrier or a small cross-section here doesn't show that the real capture is slow."}, "known_error": "A random sample, of 69 levels of 25 defects, was repeated in HSE06 in a cell about twice as large, at one k-point. In gaps over 2 eV the levels moved by 0.3% of the gap on average, the relaxation energies by 1.5% of their mean and the barriers by 5% of theirs. In narrower gaps those were 1.3%, 7% and 27%, the last mostly in a few cases. Cross-sections typically moved under twofold, but at worst by over 10⁵ (in Ge). By the later, fuller set of those repeats, about one in nine distances between the minima, and one in seven Huang–Rhys factors, moved by 10% or more. Searching 26 crossings in all coordinates changed their barriers by about 20% of their mean, and lowered 5 by over 0.1 eV. In a small cell, VASP's HSE06 repeated 172 sums of the two relaxation energies to 0.3% of their mean in the wider gaps, and to 0.5% in the narrower. In one more it ended in another electronic state, and was 55% higher. A barrier that rests on an extended curve is rough. Searching 61 defects again, with three times the random moves, found a lower state at 7 of their 183 stable charges (4%).", "definitions": "Q is the mass-weighted distance along the straight line from the higher charge's minimum (x = 0) to the lower's (x = 1). A charge's relaxation energy is its energy at the other's structure above its own minimum. Its phonon energy is from the cell's curvature along Q about that minimum, and its Huang–Rhys factor counts the phonons in its relaxation. A barrier on the curves is the least classical energy at which the two states meet, with the carrier at its band's edge. Tunnelling or a crossing off the line can make a real activation energy far lower, and a repulsive centre's field adds to it. Marcus's is (released − λ)²/4λ, for the mean relaxation energy λ, where the two are within twofold. A capture is inverted if it releases more than the final charge's relaxation energy. Light's energies are vertical ones, between the level and that band's edge. They're given where they lie in the gap and both charges keep the carrier on the defect, and don't show that it glows. A width is at half height, for a Gaussian. It takes one vibration along the line for all those in the cell, and so is narrower than they would give wherever soft and stiff ones both take part. A cross-section is for direct capture by many phonons alone, into one final structure, and is the coefficient over √(3kT/m), with the density-of-states mass. It leaves out capture through excited or hydrogen-like states, other vibrations, Auger capture and light, so a real one can be far larger. The carrier is taken to be in its band, though many oxides trap holes by themselves. A host's atom between the sites, with an empty site beside it, has sometimes just swung aside by about 1 Å, with its bonds whole. A small v is a vacancy.", "band_gap_eV": {"HSE06": 5.77, "DD-r²SCAN": 6.95, "HISS": 6.62, "r²SCAN": 4.99}, "level_above_valence_band_eV": {"HSE06": 4.13, "DD-r²SCAN": 4.66, "HISS": 4.66, "r²SCAN": 3.51}, "distance_between_the_minima_u½Å": {"HSE06": 2.85, "DD-r²SCAN": 2.92, "HISS": 2.91, "r²SCAN": 2.83}, "longest_move_of_an_atom_Å": {"HSE06": 0.14, "DD-r²SCAN": 0.14, "HISS": 0.15, "r²SCAN": 0.14}, "part_of_each_relaxation_energy_from_ions_beyond_the_cell_eV": 0.21, "states": [{"charge": 0, "net_spin_μB": 0, "structure_in_HSE06": "One Hf lies 0.33 Å from a 4-fold site of Si, with 5 N at 1.97 to 2.65 Å. One Hf lies on a 4-fold site of Si, with 5 N at 1.98 to 2.87 Å. Those two atoms are 3.28 Å apart.", "relaxation_energy_eV": {"HSE06": 1.0, "DD-r²SCAN": 1.07, "HISS": 1.08, "r²SCAN": 0.99}, "phonon_energy_meV": {"HSE06": 29, "DD-r²SCAN": 29, "HISS": 29, "r²SCAN": 29}, "Huang_Rhys_factor": {"HSE06": 29.0, "DD-r²SCAN": 31.0, "HISS": 31.0, "r²SCAN": 29.0}}, {"charge": -1, "net_spin_μB": 1, "structure_in_HSE06": "One Hf lies on a 4-fold site of Si, with 5 N at 1.97 to 2.75 Å. One Hf lies on a 4-fold site of Si, with 5 N at 1.98 to 2.79 Å. Those two atoms are 3.04 Å apart.", "relaxation_energy_eV": {"HSE06": 0.9, "DD-r²SCAN": 0.99, "HISS": 0.99, "r²SCAN": 0.89}, "phonon_energy_meV": {"HSE06": 29, "DD-r²SCAN": 30, "HISS": 30, "r²SCAN": 29}, "Huang_Rhys_factor": {"HSE06": 26.0, "DD-r²SCAN": 28.0, "HISS": 28.0, "r²SCAN": 25.0}}], "electron_capture": {"reaction": "Hf_Si–Hf_Si(0) + e⁻ → Hf_Si–Hf_Si(-1)", "centre": "neutral", "energy_released_eV": {"HSE06": 1.64, "DD-r²SCAN": 2.29, "HISS": 1.97, "r²SCAN": 1.48}, "barrier_rests_on_an_extended_curve_in": "HSE06, DD-r²SCAN, HISS and r²SCAN", "Marcus's_barrier_eV": {"HSE06": 0.13, "DD-r²SCAN": 0.38, "HISS": 0.21, "r²SCAN": 0.08}, "emitted_light_eV": {"HSE06": 0.74, "DD-r²SCAN": 1.3, "HISS": 0.98, "r²SCAN": 0.6}, "its_width_at_0_K_eV": {"HSE06": 0.47, "DD-r²SCAN": 0.49, "HISS": 0.49, "r²SCAN": 0.47}, "absorbed_light_that_frees_the_carrier_eV": {"HSE06": 2.64, "DD-r²SCAN": 3.36, "HISS": 3.05, "r²SCAN": 2.47}, "doubts_on_the_cross_section": "With the coupling at Hf_Si–Hf_Si(0) instead, HSE06 gives 1.7e-17 cm².", "direct_multiphonon_cross_section_at_300_K_cm²": {"HSE06": 4.9e-16, "DD-r²SCAN": 1.6e-18, "HISS": 6.6e-17, "r²SCAN": 1.6e-15}, "its_range_among_the_hybrids_in_decades": 2.5, "in_HSE06": {"coupling_eV_per_u½Å": 0.036, "coupling_taken_at": "Hf_Si–Hf_Si(-1)", "Sommerfeld_factor_at_300_K": 1.0, "coefficient_at_300_K_cm³_per_s": 6.8e-09, "cross_section_cm²": {"150 K": 3.9e-16, "450 K": 7.1e-16}, "its_activation_energy_near_300_K_eV": 0.02}}, "hole_capture": {"reaction": "Hf_Si–Hf_Si(-1) + h⁺ → Hf_Si–Hf_Si(0)", "centre": "attractive", "energy_released_eV": {"HSE06": 4.13, "DD-r²SCAN": 4.66, "HISS": 4.66, "r²SCAN": 3.51}, "barrier_on_the_curves_eV": {"HSE06": "over 2.5", "DD-r²SCAN": "over 2.5", "HISS": "over 2.5"}, "Marcus's_barrier_eV": {"HSE06": "over 2.5", "DD-r²SCAN": "over 2.5", "HISS": "over 2.5", "r²SCAN": 1.77}, "emitted_light_eV": {"HSE06": 3.13, "DD-r²SCAN": 3.59, "HISS": 3.58, "r²SCAN": 2.52}, "its_width_at_0_K_eV": {"HSE06": 0.52, "DD-r²SCAN": 0.54, "HISS": 0.54, "r²SCAN": 0.52}, "absorbed_light_that_frees_the_carrier_eV": {"HSE06": 5.03, "DD-r²SCAN": 5.65, "HISS": 5.65, "r²SCAN": 4.39}, "doubts_on_the_cross_section": "In HSE06 the capture releases over three times its relaxation energy, where one vibration gives far too little, and other routes usually take over. The coupling along the line is very weak, as it is where symmetry forbids it, so other vibrations, or a band just past the edge, may carry the capture. An attractive centre often captures much faster through its hydrogen-like states.", "direct_multiphonon_cross_section_at_300_K_cm²": {"HSE06": "under 1e-24", "DD-r²SCAN": "under 1e-24", "HISS": "under 1e-24", "r²SCAN": "under 1e-24"}, "in_HSE06": {"coupling_eV_per_u½Å": 0.0024, "coupling_taken_at": "Hf_Si–Hf_Si(0)", "Sommerfeld_factor_at_300_K": 21.0}}, "agreement_between_methods": {"the_level_lies": {"in the gap's upper half": "HSE06, DD-r²SCAN, HISS and r²SCAN"}, "the_lower_barrier_on_the_curves_is": {"the electron's": "HSE06, DD-r²SCAN, HISS and r²SCAN"}, "the_electron's_capture_is": {"inverted": "HSE06, DD-r²SCAN, HISS and r²SCAN"}, "the_hole's_capture_is": {"inverted": "HSE06, DD-r²SCAN, HISS and r²SCAN"}, "range_of_λ_among_the_hybrids_as_percent_of_its_mean": 9}, "atoms_in_HSE06": {"orbital_that_takes_the_carrier": "By Löwdin's projections at x = 0.5 and one k-point, which can make like atoms differ, it has 39% on Hf2 (mostly d) and 28% on Hf1 (mostly d), and 1% on the half of the atoms that is furthest from the defect.", "bonds_and_near_distances_that_change_most_Å_from_0_to_-1": ["Hf1–Hf2 3.27 → 3.04", "N8–Hf1 2.648 → 2.747", "N9–Hf2 2.872 → 2.791", "N2–Hf1 1.982 → 2.048", "N5–Hf2 1.996 → 2.059", "Si1–N1 1.675 → 1.636", "N4–Hf2 1.985 → 2.021"], "columns": "atom | place at x = 0, in Å from the defect's middle | move to x = 1, in Å | moments at x = 0 and 1, in μB | Bader charges likewise", "nearest_atoms": ["Hf1 | 1.15 0.88 -0.77 | -0.05 -0.07 0.11 | 0.00 0.27 | 2.44 2.26", "Hf2 | -1.15 -0.88 0.77 | 0.12 0.02 -0.03 | 0.00 0.33 | 2.44 2.21", "N1 | -0.41 -0.32 -0.98 | -0.06 0.01 -0.10 | 0.00 0.04 | -1.98 -2.02", "N2 | 0.95 1.81 -2.50 | -0.03 -0.04 0.05 | 0.00 0.02 | -2.22 -2.26", "N3 | 2.52 -0.54 -0.71 | 0.01 -0.01 -0.02 | 0.00 0.01 | -2.21 -2.23", "N4 | -1.55 -2.83 0.73 | 0.02 0.00 -0.01 | 0.00 0.01 | -2.21 -2.24", "N5 | -2.98 -0.10 0.74 | 0.05 0.01 -0.01 | 0.00 0.01 | -2.21 -2.24", "N6 | -0.33 -0.31 2.50 | -0.02 0.02 0.05 | 0.00 0.03 | -2.23 -2.29", "N7 | 0.86 1.74 1.03 | 0.07 0.10 0.05 | 0.00 0.05 | -2.23 -2.29", "N8 | 3.56 1.98 -0.72 | 0.02 0.01 0.01 | 0.00 0.00 | -2.38 -2.38", "N9 | 1.20 -2.54 0.75 | 0.00 -0.01 -0.01 | 0.00 0.01 | -2.39 -2.39", "Si1 | -1.30 -0.85 -2.29 | -0.04 -0.01 -0.05 | 0.00 0.01 | 3.19 3.19"]}, "curves_in_HSE06": {"columns": "x | Q in u½Å | the cell's energy in eV above its own minimum, of Hf_Si–Hf_Si(0) | of Hf_Si–Hf_Si(-1). Brackets mark a point that the curve leaves out, as one charge's electrons are changing their state there or before it, and a dash one that wasn't obtained.", "points": ["-1.79 | -5.11 | 2.602 | –", "-1.32 | -3.76 | 1.402 | –", "-0.87 | -2.47 | 0.602 | –", "-0.42 | -1.20 | 0.141 | (1.130)", "0.00 | 0.00 | 0.000 | 0.694", "0.25 | 0.71 | 0.050 | 0.408", "0.50 | 1.43 | 0.198 | 0.188", "0.75 | 2.14 | 0.445 | 0.048", "1.00 | 2.85 | 0.790 | 0.000", "1.43 | 4.07 | 1.607 | 0.152", "1.84 | 5.26 | 2.672 | 0.614", "2.26 | 6.44 | 4.006 | 1.412", "2.68 | 7.66 | 5.665 | 2.612"]}, "host_crystal": {"primitive_cell_Å": ["0.0000 0.0000 -2.9061", "3.8027 -6.5865 0.0000", "-7.6055 0.0000 0.0000"], "supercell_matrix": [[0, 2, 1], [0, 1, -1], [-4, -1, 0]], "nearest_image_Å": 13.2, "means_over_directions_in_r²SCAN": {"optical_permittivity": 4.02, "static_permittivity": 7.75, "mean_longitudinal_optical_phonon_meV": 130}, "masses_of_one_band_and_valley_in_HSE06": {"electron": {"density_of_states": 0.71, "harmonic_mean": 0.47}, "hole": {"density_of_states": 1.0, "harmonic_mean": 0.96}}}, "run_times": ["HSE06 relaxation and search for lower electronic states in our DFT code, 3 runs (168 atoms): 18 to 24 s each on one H100.", "HSE06 in our DFT code: both charges' relaxations, the points of both curves, and the searches for lower electronic states (168 atoms): 133 s on one H100.", "HSE06 relaxation of the perfect supercell, and band edges in the primitive cell, in our DFT code (168 atoms): 27 s on one H200.", "HSE06 electron–phonon couplings with the band edges in our DFT code (168 atoms): 99 s on one H100.", "DD-r²SCAN in our DFT code: both charges' relaxations, the points of both curves, and the searches for lower electronic states (168 atoms): 191 s on one H100.", "DD-r²SCAN relaxation of the perfect supercell, and band edges in the primitive cell, in our DFT code (168 atoms): 17 s on one H200.", "HISS in our DFT code: both charges' relaxations, the points of both curves, and the searches for lower electronic states (168 atoms): 247 s on one H100.", "HISS relaxation of the perfect supercell, and band edges in the primitive cell, in our DFT code (168 atoms): 37 s on one H200.", "r²SCAN in our DFT code: both charges' relaxations, the points of both curves, and the searches for lower electronic states (168 atoms): 493 s on 32 vCPUs (AMD EPYC 9755).", "r²SCAN relaxation of the perfect supercell, and band edges in the primitive cell, in our DFT code (168 atoms): 12 s on 32 vCPUs (AMD EPYC)."]}